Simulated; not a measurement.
{"title": "Selective deposition: H₂ [hydrogen] on what Mo(NtBu)₂(NMe₂)₂ [bis(tert-butylimido)bis(dimethylamido)molybdenum] leaves on amorphous HfO₂ with 6.7 OH per nm²", "notation": "A star marks what is bound to the surface. NtBu is tert-butylimido and NMe₂ is dimethylamido. Where an atom is called the face's, it may be the fragment's.", "series": [{"series": "Selective deposition: H₂ [hydrogen] on what Mo(NtBu)₂(NMe₂)₂ [bis(tert-butylimido)bis(dimethylamido)molybdenum] leaves on each surface", "what_changes": "the surface"}, {"series": "Selective deposition: H₂ [hydrogen] on what each precursor leaves on amorphous HfO₂ with 6.7 OH per nm²", "what_changes": "the precursor"}, {"series": "Selective deposition: each co-reactant on what Mo(NtBu)₂(NMe₂)₂ [bis(tert-butylimido)bis(dimethylamido)molybdenum] leaves on amorphous HfO₂ with 6.7 OH per nm²", "what_changes": "the co-reactant"}], "method": {"slab": "The slab was cut from a glass that the learned potential PET-MAD-S 1.6 quenched from the melt, and that r²SCAN+rVV10 relaxed to zero stress. Its lower part is held, and carries three split water molecules. That potential placed the water, and annealed the slab, and r²SCAN+rVV10 then chose among several forms. The cell holds 2 copies of that patch, and the counts and areas in its description are for one. It carries the product of the fastest first reaction that was found, O–H* + Mo(NtBu)₂(NMe₂)₂ → O–Mo(NtBu)₂(NMe₂)* + HNMe₂. For this record DFT relaxed all but the 98 held atoms of the slab's 247 (Hf₅₆MoC₁₀H₅₁N₃O₁₂₆), in a periodic cell of 15.25 by 15.68 Å at 91° (2.39 nm²) that is 32.5 Å high.", "dft": "Plane-wave PAW DFT, with a cutoff of 540 eV (around which the plane waves fade out), the Γ point alone, Gaussian smearing of 0.01 eV and a dipole correction. Each gas is one molecule in a box, at the same cutoff. Structures were converged on r²SCAN+rVV10's own forces, to 0.03 eV/Å unless a doubt says otherwise, by our optimiser, in which a learned potential only chooses the next point. Each energy is then a single point with a search for lower electronic states, magnetic ones included. The values in HSE06-D3(BJ), optB88-vdW, rev-vdW-DF2 and ωB97M-V are such single points on r²SCAN+rVV10's structures, and not those methods' own minima or saddles.", "search_for_poses": "The bound state is the lowest unreacted one that the searches for reactions met, so only places near the reacting sites were tried.", "search_for_reactions": "The sorts of reaction were chosen by rule, from the molecule's groups and the face's sites. Each was searched with the potential PET-MAD (PET-MAD-S 1.6, learned from r²SCAN without spin), with D3(BJ) added, from many docked starts at a few sites of each kind, by climbing from half-made bonds and by driving them. A second search with a learned potential proposed further paths. DFT followed the likeliest paths of the likeliest sorts, going by their tops and by how firmly their products are held. A product is its own path's, and a lower one may lie at another site. A saddle has a negative curvature in DFT, and was followed down on both sides. No barrier was searched for between the gas, the bound state and a path's own start. A lower path, or another reaction altogether, may exist.", "warnings": "The optimiser's points go through the program's interface for dynamics, which can warn of a trajectory's energy whenever the search jumps to an unrelated structure. A real change of electronic state at a given structure shows against its single point, and is then listed as a doubt.", "states": "All of these are r²SCAN+rVV10's, unless a key names another method. An atom's number is its place in the cell, and a bonded neighbour is any atom within about 1.3 times the sum of the covalent radii, which at a saddle can be a mere contact. Energies count from the surface before the step, with any arriving gas far away. An imaginary wavenumber is from DFT's curvature along a direction that the optimiser's model gave, so its size is a lower limit. A slab's gap and edges are those of the whole thin slab at its k-points, surface states and underside included, so they aren't the material's own. Where a molecule has no bound empty level, its LUMO is a state of its box. The dipole is the whole cell's, and is positive where its positive end is on top. Lists of vibrations hold the other atoms still, and so can give a smaller imaginary one. Positions are those of the molecule and the atoms that hold it, with the vacuum along +z."}, "known_errors": ["This method's transition states missed our check against measurements: r²SCAN+rVV10 put 18 of 19, mostly of small molecules on silicon and metals, lower against the gas than experiments do, and was off by 0.38 eV on average (76% of their mean size, or 3.7 decades in a rate at 250 °C), and rev-vdW-DF2 by 0.30 eV (59%). A second check judged r²SCAN+rVV10's mean errors by pass marks that we fixed beforehand. Its measurements are mostly of small molecules, and its desorptions mostly of weakly bound ones, near 200 K. The 55 free-energy barriers to desorption from metals were 22% off, mostly too high, which passes, but is no better than guessing one value for all (rev-vdW-DF2 was 30% off, mostly too low, and misses). Without Au and Ag r²SCAN+rVV10's error is 32%, which would miss. The 31 on bare oxides and graphite were 18% off, which passes (rev-vdW-DF2 was 29% off, and misses). The 20 prefactors of desorption were 1.5 decades off, mostly too high, which only just passes, but is no better than guessing one value for all. The 16 free-energy barriers to a first reaction on metals were 26% off, mostly too low, which misses (rev-vdW-DF2 was 26% off, mostly too low, and misses). The 14 free-energy barriers to a layer's decomposition on metals were 51% off, mostly too high, which misses, and is no better than guessing one value for all (rev-vdW-DF2 was 50% off, and misses). The worst was four times too high, in a perfect layer that left its fragments no free site, and 3 more layers gave no value. The 10 chances that a precursor reacts at a collision were 4.2 decades off, too high in 8, which misses, and is no better than guessing one value for all (rev-vdW-DF2 was 4.0 decades off, too high in 8, and misses). About half of those references are our estimates from the dose that saturates a face, whereas the calculation is for its best site. The 12 chances that H₂ or CH₄ reacts at a collision with a metal were 1.6 decades off, too high in 12, which passes (rev-vdW-DF2 was 1.0 decades off, too high in 10, and passes). The 43 full layers' densities were 27% off, which misses. On metals the outcome was right for 42 of 43 molecules that react on heating, and 18 of 27 that leave whole, which misses. Another 5 of its slowest cases hadn't ended. No rate was checked for a precursor of Mo, Ru or Hf, on a native oxide, or for any precursor on a layer.", "In r²SCAN+rVV10, 39 bound states moved by 0.02 eV on average (1% of the binding), and by 0.2 eV at most. The tops of 34 fastest reactions moved by 0.11 eV (11% of the barrier): four were lower by 0.1 to 0.5 eV, and three were higher, the worst by 0.8 and 1.2 eV. Once a slower reaction's top fell by 0.5 eV, which made it the fastest. Both searches share their potentials and their rules for sites, so they can miss the same path.", "Outside the rates, energies are electronic ones, extrapolated to no smearing, with no zero-point, thermal or entropy terms and no spin–orbit coupling. They hold for this slab and coverage, and the slab's size wasn't varied for this case.", "The face is one ideal slab, without steps, defects or impurities other than any that its description names, and it carries one such molecule in each cell.", "These are calculated steps on ideal slabs, and no forecast of whether or where a film grows, even where the methods agree. A rule that we built on such steps called 22 of 50 published cases of selective deposition rightly (44%), where always saying “no selectivity” gets 25."], "doubts": ["This is one patch of 1.2 nm² of one glass, whose sites differ from each other and from other patches'.", "Some of these results are doubtful; see the notes after them."], "binding": {"reference": "The binding counts from another form of the surface, 0.07 eV below the prepared one in r²SCAN+rVV10, which was met in this search, so that the surface's own rearrangement isn't taken for binding. “The surface alone” below is that form, whose levels and dipole can differ from the prepared one's.", "value": {"quantity": "adsorption energy, which is negative where it binds. With its sign turned it's the barrier to desorption, if none lies in the way of adsorption", "eV": {"r²SCAN+rVV10": -0.08, "HSE06-D3(BJ)": -0.1, "optB88-vdW": -0.1, "rev-vdW-DF2": -0.07, "ωB97M-V": -0.09}, "agreement": "The slab's 5 methods with dispersion agree on the sign, and span 0.03 eV, about a value near zero."}, "held_by": "no bond or hydrogen bond, going by distances", "shortest_distances_Å": {"its H to the face's O": 2.57}, "states": {"the surface alone": {"bonded_neighbours_Å": {"Hf109": "O204 2.01, O139 2.02, O161 2.09, O193 2.18, O187 2.19, O143 2.24, O101 2.58", "O204": "H206 0.97, Hf109 2.01"}, "bader_charges_e": {"Hf109": 2.72, "O204": -1.26}, "gap_eV": {"r²SCAN+rVV10": 3.18, "HSE06-D3(BJ)": 4.2}, "band_edges_from_the_vacuum_eV": {"r²SCAN+rVV10": {"highest_filled": -5.34, "lowest_empty": -2.16}, "HSE06-D3(BJ)": {"highest_filled": -6.03, "lowest_empty": -1.83}}, "dipole_e_Å": 1.39}, "the free molecule": {"bonded_neighbours_Å": {"H248": "H249 0.74", "H249": "H248 0.74"}, "bader_charges_e": {"H248": 0.0, "H249": 0.0}, "homo_lumo_gap_eV": {"r²SCAN+rVV10": 10.91, "HSE06-D3(BJ)": 11.49}}, "the bound molecule": {"bonded_neighbours_Å": {"Hf109": "O204 2.02, O139 2.02, O161 2.08, O193 2.18, O187 2.19, O143 2.24, O101 2.56", "O204": "H206 0.97, Hf109 2.02", "H248": "H249 0.75", "H249": "H248 0.75"}, "bader_charges_e": {"Hf109": 2.72, "O204": -1.26, "H248": -0.04, "H249": 0.03, "sum over the atoms from the gas": -0.01}, "gap_eV": {"r²SCAN+rVV10": 3.19, "HSE06-D3(BJ)": 4.21}, "dipole_e_Å": 1.36}}, "vibrations": {"method": "r²SCAN+rVV10, harmonic, with imaginary wavenumbers written as negative", "moving_atoms": "H2", "zero_point_energy_less_the_reactants_eV": 0.06, "wavenumbers_per_cm": [4349, 348, 287, 178, 85, 72]}, "positions_Å": "O101 4.46 14.94 15.01; Hf109 6.01 15.98 16.76; O139 7.62 15.24 15.79; O143 5.42 13.92 17.42; O161 5.66 17.09 15.03; O187 6.34 18.10 17.20; O193 3.90 16.32 17.17; O204 7.13 16.03 18.44; H206 7.34 15.14 18.75; H248 4.65 16.08 20.63; H249 5.24 16.05 20.18"}, "reactions": [{"sort": "transfer of its hydrogen to the fragment's NMe₂", "equation": "Mo(NtBu)₂(NMe₂)* + H₂ → MoH(NtBu)₂* + HNMe₂", "reacting_bonds": {"where_the_path's_search_began": "at the grafted Mo, with the molecule's hydrogen going straight to the NMe₂", "bonds_to_form": ["H249–N240", "Mo210–H248"], "bonds_to_break": ["H248–H249"], "bonds_free_to_break_or_stay": ["Mo210–N240"]}, "outcome": "One saddle was found on the path. The product has a lower form, which DFT relaxed from another start, and the way to it wasn't calculated.", "reference": "Its energies count from the prepared surface, unlike the binding's. A barrier from the bound molecule, and the rates, take each state from its own form of the surface, and the plain difference of the two states' energies is 0.07 eV larger.", "values": [{"quantity": "barrier, from the bound molecule to the highest saddle", "eV": {"r²SCAN+rVV10": 1.27, "HSE06-D3(BJ)": 1.47, "optB88-vdW": 1.42, "rev-vdW-DF2": 1.37, "ωB97M-V": 1.4}, "agreement": "The slab's 5 methods with dispersion span 0.20 eV, or 16% of r²SCAN+rVV10's value."}, {"quantity": "energy of the highest saddle, from the reactants apart", "eV": {"r²SCAN+rVV10": 1.19, "HSE06-D3(BJ)": 1.37, "optB88-vdW": 1.32, "rev-vdW-DF2": 1.29, "ωB97M-V": 1.31}, "agreement": "The slab's 5 methods with dispersion agree on the sign, and span 0.18 eV, or 15% of r²SCAN+rVV10's value."}, {"quantity": "reaction energy with all the products on the surface, from the reactants apart", "eV": {"r²SCAN+rVV10": -0.09, "HSE06-D3(BJ)": -0.17, "optB88-vdW": 0.01, "rev-vdW-DF2": 0.02, "ωB97M-V": -0.3}, "agreement": "The slab's 5 methods with dispersion lie on both sides of zero, and span 0.32 eV, about a value near zero."}, {"quantity": "reaction energy with the by-product in the gas, from the reactants apart", "eV": {"r²SCAN+rVV10": 0.87, "HSE06-D3(BJ)": 0.74, "optB88-vdW": 0.98, "rev-vdW-DF2": 0.86, "ωB97M-V": 0.66}, "agreement": "The slab's 5 methods with dispersion agree on the sign, and span 0.32 eV, or 37% of r²SCAN+rVV10's value."}, {"quantity": "the same, with the product in its settled form", "eV": {"r²SCAN+rVV10": 0.41, "HSE06-D3(BJ)": 0.25, "optB88-vdW": 0.63, "rev-vdW-DF2": 0.47, "ωB97M-V": 0.14}, "agreement": "The slab's 5 methods with dispersion agree on the sign, and span 0.49 eV, or 120% of r²SCAN+rVV10's value."}, {"quantity": "desorption energy of the by-product, which includes the surface's relaxation afterwards, with no barrier searched for", "eV": {"r²SCAN+rVV10": 0.96, "HSE06-D3(BJ)": 0.91, "optB88-vdW": 0.96, "rev-vdW-DF2": 0.84, "ωB97M-V": 0.95}, "agreement": "The slab's 5 methods with dispersion agree on the sign, and span 0.12 eV, or 12% of r²SCAN+rVV10's value."}], "notes": ["HSE06-D3(BJ)'s values are less sure, since the program warned of the saddle (dispersion reference change)."], "states": [{"state": "the path's start", "is": "a minimum", "energy_eV": -0.03, "lengths_Å": {"H249–N240": 3.81, "Mo210–H248": 3.73, "H248–H249": 0.74, "Mo210–N240": 1.94}, "bonded_neighbours_Å": {"Mo210": "N215 1.75, N229 1.76, N240 1.94, O143 1.95", "N240": "C239 1.45, C241 1.45, Mo210 1.94", "H248": "H249 0.74", "H249": "H248 0.74"}, "bader_charges_e": {"Mo210": 2.32, "N240": -1.18, "H248": 0.01, "H249": -0.01, "sum over the atoms from the gas": 0.0}, "gap_eV": {"r²SCAN+rVV10": 3.64, "HSE06-D3(BJ)": 4.53}, "dipole_e_Å": 1.23}, {"state": "the saddle", "is": "a saddle", "energy_eV": 1.19, "lengths_Å": {"H249–N240": 1.42, "Mo210–H248": 1.87, "H248–H249": 0.97, "Mo210–N240": 2.3}, "angles_deg": {"H248–H249–N240": 165, "Mo210–N240–H249": 53, "H249–H248–Mo210": 73, "N240–Mo210–H248": 68}, "imaginary_wavenumber_per_cm": 916, "bonded_neighbours_Å": {"Mo210": "N215 1.74, N229 1.75, N240 2.30, H249 1.85, H248 1.87, O143 1.93", "N240": "C241 1.47, C239 1.48, Mo210 2.30, Hf147 2.72", "H248": "H249 0.97, Mo210 1.87", "H249": "H248 0.97, Mo210 1.85"}, "bader_charges_e": {"Mo210": 2.26, "N240": -1.16, "H248": -0.26, "H249": 0.22}, "gap_eV": {"r²SCAN+rVV10": 3.11, "HSE06-D3(BJ)": 4.15}, "dipole_e_Å": 1.49, "other_bonds_since_the_reactants": "Hf147–N240 formed"}, {"state": "the path's end", "is": "a minimum", "energy_eV": -0.09, "lengths_Å": {"H249–N240": 1.01, "Mo210–H248": 1.72, "H248–H249": 2.32, "Mo210–N240": 2.37}, "bonded_neighbours_Å": {"Mo210": "H248 1.72, N215 1.74, N229 1.76, N240 2.37, O143 2.02", "N240": "H249 1.01, C241 1.47, C239 1.47, Mo210 2.37", "H248": "Mo210 1.72", "H249": "N240 1.01"}, "bader_charges_e": {"Mo210": 2.17, "N240": -1.08, "H248": -0.34, "H249": 0.38}, "gap_eV": {"r²SCAN+rVV10": 3.62, "HSE06-D3(BJ)": 4.56}, "dipole_e_Å": 1.24}, {"state": "the surface after the step", "is": "a minimum", "lengths_Å": {"Mo210–H248": 1.71}, "bonded_neighbours_Å": {"Mo210": "H248 1.71, N215 1.73, N229 1.75, O143 1.93", "H248": "Mo210 1.71"}, "bader_charges_e": {"Mo210": 2.16, "H248": -0.34}, "gap_eV": {"r²SCAN+rVV10": 3.04, "HSE06-D3(BJ)": 4.1}, "band_edges_from_the_vacuum_eV": {"r²SCAN+rVV10": {"highest_filled": -5.63, "lowest_empty": -2.59}, "HSE06-D3(BJ)": {"highest_filled": -6.33, "lowest_empty": -2.22}}, "dipole_e_Å": 0.97}, {"state": "the leaving gas", "is": "a molecule of C₂H₇N", "lengths_Å": {"H249–N240": 1.01}, "bonded_neighbours_Å": {"N240": "H249 1.01, C239 1.45, C241 1.45", "H249": "N240 1.01"}, "bader_charges_e": {"N240": -1.03, "H249": 0.34}, "homo_lumo_gap_eV": {"r²SCAN+rVV10": 5.15, "HSE06-D3(BJ)": 5.6}}, {"state": "the settled product", "bonded_neighbours_Å": {"Mo210": "H248 1.71, N229 1.74, N215 1.74, O143 2.09, O204 2.15", "H248": "Mo210 1.71"}, "bader_charges_e": {"Mo210": 2.22, "H248": -0.33}, "gap_eV": {"r²SCAN+rVV10": 3.84, "HSE06-D3(BJ)": 4.73}, "dipole_e_Å": 0.83}], "vibrations_at_its_top": {"method": "r²SCAN+rVV10, harmonic, with imaginary wavenumbers written as negative", "moving_atoms": "C2H8N", "zero_point_energy_less_the_reactants_eV": 0.15, "wavenumbers_per_cm": [3125, 3084, 3051, 3021, 2963, 2941, 1964, 1850, 1505, 1500, 1486, 1482, 1447, 1422, 1239, 1228, 1169, 1149, 1122, 1096, 1038, 891, 541, 482, 369, 297, 269, 251, 215, 167, 131, 92, -901]}, "positions_Å": {"the saddle": "O143 5.48 14.04 17.62; Hf147 4.08 13.05 16.25; Mo210 5.88 12.96 19.16; N215 6.95 11.69 18.63; N229 6.70 13.97 20.33; C239 2.81 11.40 19.13; N240 3.63 12.59 18.89; C241 2.98 13.79 19.46; H242 3.39 10.49 18.94; H243 1.95 11.40 18.45; H244 2.44 11.37 20.16; H245 3.41 14.70 19.04; H246 3.07 13.82 20.56; H247 1.91 13.78 19.24; H248 5.16 12.03 20.61; H249 4.43 12.19 20.00", "the surface after the step": "O143 5.27 13.99 17.63; Mo210 5.88 12.95 19.14; N215 7.12 11.80 18.78; N229 6.31 13.93 20.53; H248 4.74 11.93 19.90"}}, {"sort": "transfer of its hydrogen to the fragment's NtBu", "equation": "Mo(NtBu)₂(NMe₂)* + H₂ → MoH(NtBu)(NHtBu)(NMe₂)*", "reacting_bonds": {"where_the_path's_search_began": "at the grafted Mo, with the molecule's hydrogen going straight to the NtBu", "bonds_to_form": ["H249–N229", "Mo210–H248"], "bonds_to_break": ["H248–H249"]}, "outcome": "One saddle was found on the path.", "doubts": ["Some of these results are doubtful; see the notes after them."], "reference": "Its energies count from another form of the surface, 0.07 eV below the prepared one in r²SCAN+rVV10.", "values": [{"quantity": "barrier, from the bound molecule to the highest saddle", "eV": {"r²SCAN+rVV10": 1.31, "HSE06-D3(BJ)": 1.48, "optB88-vdW": 1.42, "rev-vdW-DF2": 1.3, "ωB97M-V": 1.51}, "agreement": "The slab's 5 methods with dispersion span 0.21 eV, or 16% of r²SCAN+rVV10's value."}, {"quantity": "energy of the highest saddle, from the reactants apart", "eV": {"r²SCAN+rVV10": 1.23, "HSE06-D3(BJ)": 1.38, "optB88-vdW": 1.32, "rev-vdW-DF2": 1.22, "ωB97M-V": 1.42}, "agreement": "The slab's 5 methods with dispersion agree on the sign, and span 0.20 eV, or 16% of r²SCAN+rVV10's value."}, {"quantity": "reaction energy with all the products on the surface, from the reactants apart", "eV": {"r²SCAN+rVV10": 0.0, "HSE06-D3(BJ)": 0.0, "optB88-vdW": 0.07, "rev-vdW-DF2": 0.05, "ωB97M-V": -0.02}, "agreement": "The slab's 5 methods with dispersion lie on both sides of zero, and span 0.09 eV."}], "notes": ["The search met a form of the surface 0.07 eV below the one that it began from, and energies count from the lower. A state that doesn't share that form may be too high by about as much.", "HSE06-D3(BJ)'s values are less sure, since the program warned of the path's end (dispersion reference change)."], "states": [{"state": "the saddle", "is": "a saddle", "energy_eV": 1.23, "lengths_Å": {"H249–N229": 1.32, "Mo210–H248": 1.84, "H248–H249": 1.1}, "angles_deg": {"H248–H249–N229": 144, "H249–H248–Mo210": 71}, "imaginary_wavenumber_per_cm": 1158, "bonded_neighbours_Å": {"Mo210": "N215 1.73, N229 1.84, N240 2.13, H249 1.81, H248 1.84, O143 1.89", "N229": "H249 1.32, C226 1.46, Mo210 1.84", "H248": "Mo210 1.84", "H249": "N229 1.32, Mo210 1.81"}, "bader_charges_e": {"Mo210": 2.29, "N229": -1.18, "H248": -0.27, "H249": 0.25, "sum over the atoms from the gas": -0.02}, "gap_eV": {"r²SCAN+rVV10": 2.61, "HSE06-D3(BJ)": 3.65}, "dipole_e_Å": 1.61, "other_bonds_since_the_reactants": "Hf147–N240 formed, and Hf47–O101 and Hf145–N240 parted"}, {"state": "the path's end", "is": "a minimum", "energy_eV": 0.0, "lengths_Å": {"H249–N229": 1.02, "Mo210–H248": 1.71, "H248–H249": 2.56}, "bonded_neighbours_Å": {"Mo210": "H248 1.71, N215 1.72, N229 1.95, N240 2.13, O143 1.91", "N229": "H249 1.02, C226 1.48, Mo210 1.95", "H248": "Mo210 1.71", "H249": "N229 1.02"}, "bader_charges_e": {"Mo210": 2.25, "N229": -1.14, "H248": -0.31, "H249": 0.37, "sum over the atoms from the gas": 0.06}, "gap_eV": {"r²SCAN+rVV10": 2.52, "HSE06-D3(BJ)": 3.55}, "dipole_e_Å": 1.45, "other_bonds_since_the_reactants": "Hf147–N240 formed, and Hf47–O101 and Hf145–N240 parted"}], "notes_on_the_results": {"doubts": ["By the saddle, Hf47–O101 parted too. The energies include that."]}}], "rates": {"about": "Rates are by transition-state theory, from each named method's energies on r²SCAN+rVV10's structures, with a value for each temperature. The spread is the range of the methods' logarithms. rev-vdW-DF2 and optB88-vdW are close kin, so their agreement shows little. Gases are ideal, with their translation, rigid rotation, symmetry number and spin. Calculated vibrations are r²SCAN+rVV10's harmonic ones, of the whole molecule and of the surface's light atoms that it engages. A small imaginary one counts as real, and any under 50 cm⁻¹ is raised to that. Estimated vibrations come from a rule of ours, which turns a gas's rigid motions into soft vibrations and is fitted to calculated ones, so their prefactors are only typical ones. On 919 calculated states, most of them outside that fit, it misses the free energy's thermal part by 12% on average (about 13-fold in a rate at 280 °C), and by far more with bulky ligands, so it's shifted to match a like calculated state where there is one. Where H₂ meets a precursor's fragment, the estimate for a top or an added product is instead the median of the like calculated ones, which misses those by 7% on average. Every site is taken to cover 0.2 nm², to match the calculated one, to ignore its neighbours and to trap each molecule that strikes it while it's empty. Desorption follows from that by detailed balance. “At once” marks a constant over kT/h, about 10¹³ s⁻¹, where this theory fails and no spread is given. A reaction's rate is how fast an unreacted site is converted for good, if that were its only reaction. A product can fall back until its by-product leaves, or until a further step uses it up, which is assumed to take a second. Only the time that a site spends unreacted is counted, so a rate can exceed that step's. The rate includes the wait for a molecule, so it can't exceed the collisions, and methods that all reach that limit may still differ on the barrier. Tunnelling, other conformers and a weakly bound molecule's free gliding are left out, so the spread isn't the whole error. These are single steps on an ideal face, and not rates of growth.", "celsius": [150, 250, 350, 450], "gas_pressure_Pa": 10, "log10_collisions_with_a_site_per_second": [5.3, 5.2, 5.2, 5.1], "the_whole_molecule": {"vibrations": "calculated", "entropy_of_adsorption_J_per_mol_K_at_250_C_and_1_bar": -71, "desorption": {"log10_prefactor_per_second_at_250_C": 12.7, "arrhenius_activation_energy_eV_at_250_C": {"optB88-vdW": 0.01, "HSE06-D3(BJ)": 0.01}, "log10_rate_constant_per_second": {"r²SCAN+rVV10": [12.9, 12.8, 12.8, 12.8], "rev-vdW-DF2": [12.9, 12.9, 12.8, 12.8], "optB88-vdW": [12.6, 12.6, 12.6, 12.6], "HSE06-D3(BJ)": [12.6, 12.6, 12.6, 12.6], "ωB97M-V": [12.7, 12.7, 12.7, 12.7], "spread": [0.3, 0.3, 0.2, 0.2]}}, "log10_share_of_sites_taken_if_it_did_not_react": {"r²SCAN+rVV10": [-7.6, -7.6, -7.6, -7.6], "rev-vdW-DF2": [-7.6, -7.6, -7.6, -7.6], "optB88-vdW": [-7.3, -7.4, -7.5, -7.5], "HSE06-D3(BJ)": [-7.3, -7.4, -7.4, -7.5], "ωB97M-V": [-7.5, -7.5, -7.5, -7.5], "spread": [0.3, 0.2, 0.2, 0.1]}}, "reactions": [{"equation": "Mo(NtBu)₂(NMe₂)* + H₂ → MoH(NtBu)₂* + HNMe₂", "vibrations": "calculated", "over_its_transition_state_from_the_bound_molecule": {"log10_prefactor_per_second_at_250_C": 9.2, "arrhenius_activation_energy_eV_at_250_C": {"r²SCAN+rVV10": 1.26, "rev-vdW-DF2": 1.36, "optB88-vdW": 1.41, "HSE06-D3(BJ)": 1.46, "ωB97M-V": 1.39}, "log10_rate_constant_per_second": {"r²SCAN+rVV10": [-5.8, -2.9, -1.0, 0.4], "rev-vdW-DF2": [-7.0, -3.9, -1.8, -0.3], "optB88-vdW": [-7.6, -4.4, -2.2, -0.7], "HSE06-D3(BJ)": [-8.2, -4.9, -2.6, -1.0], "ωB97M-V": [-7.4, -4.2, -2.0, -0.5], "spread": [2.4, 2.0, 1.6, 1.4]}}, "log10_reverse_rate_constant_per_second": {"r²SCAN+rVV10": [-0.9, 1.7, 3.5, 4.8], "rev-vdW-DF2": [-0.8, 1.8, 3.6, 4.8], "optB88-vdW": [-1.3, 1.4, 3.2, 4.5], "HSE06-D3(BJ)": [-4.0, -0.8, 1.4, 3.0], "ωB97M-V": [-4.8, -1.4, 0.9, 2.5], "spread": [4.0, 3.2, 2.7, 2.3]}, "desorption_of_its_by_product": {"log10_prefactor_per_second_at_250_C": 17.6, "arrhenius_activation_energy_eV_at_250_C": {"r²SCAN+rVV10": 0.81, "rev-vdW-DF2": 0.69, "optB88-vdW": 0.81, "HSE06-D3(BJ)": 0.76, "ωB97M-V": 0.8}, "log10_rate_constant_per_second": {"r²SCAN+rVV10": [7.9, 9.8, 11.0, 11.9], "rev-vdW-DF2": [9.4, 10.9, 12.0, 12.7], "optB88-vdW": [7.8, 9.7, 11.0, 11.8], "HSE06-D3(BJ)": [8.5, 10.2, 11.4, 12.2], "ωB97M-V": [8.0, 9.8, 11.0, 11.9], "spread": [1.6, 1.2, 1.0, 0.9]}}, "log10_chance_that_a_colliding_molecule_reacts_before_it_leaves": {"r²SCAN+rVV10": [-18.7, -15.8, -13.8, -12.4], "rev-vdW-DF2": [-19.9, -16.7, -14.6, -13.1], "optB88-vdW": [-20.2, -17.0, -14.9, -13.3], "HSE06-D3(BJ)": [-20.8, -17.5, -15.2, -13.6], "ωB97M-V": [-20.1, -16.9, -14.7, -13.2], "spread": [2.1, 1.7, 1.4, 1.2]}, "log10_rate_per_site_per_second_if_it_were_the_only_reaction": {"r²SCAN+rVV10": [-13.4, -10.6, -8.6, -7.2], "rev-vdW-DF2": [-14.6, -11.5, -9.4, -7.9], "optB88-vdW": [-15.0, -11.8, -9.7, -8.1], "HSE06-D3(BJ)": [-15.5, -12.3, -10.1, -8.5], "ωB97M-V": [-14.8, -11.7, -9.6, -8.0], "spread": [2.1, 1.7, 1.5, 1.3]}}, {"equation": "Mo(NtBu)₂(NMe₂)* + H₂ → MoH(NtBu)(NHtBu)(NMe₂)*", "note": "By r²SCAN+rVV10 at 250 °C its product mostly falls back, so its rate rests on the assumed further step, and would be higher if that is quicker.", "vibrations": "calculated and estimated", "over_its_transition_state_from_the_bound_molecule": {"log10_prefactor_per_second_at_250_C": 10.2, "arrhenius_activation_energy_eV_at_250_C": {"r²SCAN+rVV10": 1.27, "rev-vdW-DF2": 1.26, "optB88-vdW": 1.38, "HSE06-D3(BJ)": 1.44, "ωB97M-V": 1.47}, "log10_rate_constant_per_second": {"r²SCAN+rVV10": [-4.9, -2.0, -0.1, 1.3], "rev-vdW-DF2": [-4.8, -1.9, 0.0, 1.4], "optB88-vdW": [-6.2, -3.1, -0.9, 0.6], "HSE06-D3(BJ)": [-6.9, -3.6, -1.4, 0.2], "ωB97M-V": [-7.3, -4.0, -1.7, -0.1], "spread": [2.5, 2.1, 1.7, 1.5]}}, "log10_reverse_rate_constant_per_second": {"r²SCAN+rVV10": [-0.2, 2.3, 4.1, 5.3], "rev-vdW-DF2": [0.5, 2.9, 4.5, 5.7], "optB88-vdW": [-0.4, 2.1, 3.9, 5.2], "HSE06-D3(BJ)": [-2.0, 0.9, 2.8, 4.3], "ωB97M-V": [-2.7, 0.3, 2.4, 3.9], "spread": [3.2, 2.6, 2.1, 1.8]}, "log10_rate_of_first_reaching_its_product_per_site_per_second": {"r²SCAN+rVV10": [-12.5, -9.7, -7.7, -6.3], "rev-vdW-DF2": [-12.4, -9.6, -7.6, -6.2], "optB88-vdW": [-13.6, -10.5, -8.4, -6.9], "HSE06-D3(BJ)": [-14.3, -11.0, -8.9, -7.3], "ωB97M-V": [-14.8, -11.5, -9.2, -7.6], "spread": [2.4, 1.9, 1.6, 1.4]}, "log10_rate_per_site_per_second_if_it_were_the_only_reaction": {"r²SCAN+rVV10": [-12.7, -12.0, -11.8, -11.6], "rev-vdW-DF2": [-13.1, -12.5, -12.2, -12.0], "optB88-vdW": [-13.7, -12.6, -12.3, -12.1], "HSE06-D3(BJ)": [-14.3, -12.0, -11.7, -11.6], "ωB97M-V": [-14.8, -12.0, -11.6, -11.5], "spread": [2.1, 0.6, 0.7, 0.6]}}]}, "notes_on_the_results": {"doubts": ["The fragment is taken as given. By r²SCAN+rVV10 at 250 °C and 10 Pa it forms at 10^4.1 s⁻¹ for each site.", "D3's coefficients for Mo switch near these structures, by a step of about 0.11 eV for each such atom, so HSE06-D3(BJ)'s values are less sure."]}, "run_times": ["r²SCAN+rVV10 relaxation, with the learned potential PET-MAD choosing the steps, 12 runs (239 to 249 atoms): 368 to 1,305 s each on 16 vCPUs (AMD EPYC, Intel Xeon).", "a run of the DFT code that needed more memory, 16 runs (239 to 249 atoms): 291 to 1,898 s each on 16 vCPUs (AMD EPYC, Intel Xeon).", "r²SCAN+rVV10 single point, with a search for lower electronic states, 14 runs (239 to 249 atoms): 387 to 1,052 s each on 32 vCPUs (AMD EPYC, Intel Xeon).", "r²SCAN+rVV10 relaxation of a molecule in the DFT code, with the learned potential PET-MAD choosing the steps, 2 runs (2 to 10 atoms): 13 to 16 s each on 8 vCPUs (AMD EPYC).", "r²SCAN+rVV10 single point of a molecule in the DFT code, with a search for lower electronic states, 2 runs (2 to 10 atoms): 18 to 27 s each on 8 vCPUs (AMD EPYC).", "search for the step's paths with the learned potential PET-MAD and D3(BJ), 2 runs (249 atoms): 5,612 to 7,825 s each on 16 vCPUs (AMD EPYC, Intel Xeon).", "first guesses at the step's saddles with the learned potential PET-MAD and D3(BJ), 2 runs (249 atoms): 990 to 1,067 s each on 16 vCPUs (AMD EPYC, Intel Xeon).", "searches for saddles and their ends with a learned potential, and not DFT, 6 runs (249 atoms): 20 to 156 s each on one shared H100.", "turning groups about their bonds, with no energies, 2 runs: 5 to 6 s each on 4 vCPUs (AMD EPYC).", "checks of the proposed structures with the learned potential PET-MAD and D3(BJ), 2 runs (249 atoms): 615 to 698 s each on 8 vCPUs (AMD EPYC).", "r²SCAN+rVV10 search for saddles and their ends in the DFT code, with the learned potential PET-MAD choosing the steps, 2 runs (249 atoms): 2,943 to 8,667 s each on 32 vCPUs (AMD EPYC, Intel Xeon).", "r²SCAN+rVV10 single point, with a search for lower electronic states, 4 runs (239 to 249 atoms): 1,138 to 3,157 s each on 16 vCPUs (AMD EPYC, Intel Xeon).", "anneals by molecular dynamics, and relaxations with a learned potential, and not DFT, 2 runs (239 to 249 atoms): 54 to 64 s each on one shared H100.", "rev-vdW-DF2 single point of a molecule in the DFT code, with a search for lower electronic states, 2 runs (2 to 10 atoms): 10 to 39 s each on 8 vCPUs (AMD EPYC, Intel Xeon).", "optB88-vdW single point of a molecule in the DFT code, with a search for lower electronic states, 2 runs (2 to 10 atoms): 10 to 40 s each on 8 vCPUs (AMD EPYC, Intel Xeon).", "HSE06-D3(BJ) single point of a molecule in the DFT code, with a search for lower electronic states, 2 runs (2 to 10 atoms): 9 to 43 s each on 8 vCPUs (AMD EPYC, Intel Xeon).", "ωB97M-V single point of a molecule in the DFT code, with a search for lower electronic states, 2 runs (2 to 10 atoms): 25 to 96 s each on 8 vCPUs (AMD EPYC, Intel Xeon).", "rev-vdW-DF2 single point, with a search for lower electronic states, 3 runs (239 to 247 atoms): 297 to 753 s each on 16 vCPUs (AMD EPYC, Intel Xeon).", "optB88-vdW single point, with a search for lower electronic states, 3 runs (239 to 247 atoms): 480 to 651 s each on 16 vCPUs (Intel Xeon).", "HSE06-D3(BJ) single point, with a search for lower electronic states, 3 runs (239 to 247 atoms): 960 to 1,997 s each on 32 vCPUs (AMD EPYC, Intel Xeon).", "a run of the DFT code that needed more memory, 4 runs (239 to 249 atoms): 2,892 to 3,700 s each on 32 vCPUs (AMD EPYC, Intel Xeon).", "ωB97M-V single point, with a search for lower electronic states, 2 runs (247 atoms): 3,669 to 3,995 s each on 60 vCPUs (AMD EPYC, Intel Xeon).", "rev-vdW-DF2 single points on 4 structures in the DFT code, with a search for lower electronic states (249 atoms): 1,839 s on 16 vCPUs (Intel Xeon).", "optB88-vdW single points on 4 structures in the DFT code, with a search for lower electronic states (249 atoms): 1,595 s on 16 vCPUs (Intel Xeon).", "HSE06-D3(BJ) single points on 4 structures in the DFT code, with a search for lower electronic states (249 atoms): 4,366 s on 32 vCPUs (AMD EPYC).", "ωB97M-V single points on 4 structures in the DFT code, with a search for lower electronic states (249 atoms): 18,136 s on 60 vCPUs (AMD EPYC).", "rev-vdW-DF2 single points on 3 structures in the DFT code, with a search for lower electronic states (249 atoms): 1,369 s on 32 vCPUs (Intel Xeon).", "optB88-vdW single points on 3 structures in the DFT code, with a search for lower electronic states (249 atoms): 888 s on 32 vCPUs (Intel Xeon).", "HSE06-D3(BJ) single points on 3 structures in the DFT code, with a search for lower electronic states (249 atoms): 4,538 s on 32 vCPUs (Intel Xeon).", "ωB97M-V single points on 3 structures in the DFT code, with a search for lower electronic states (249 atoms): 12,168 s on 60 vCPUs (AMD EPYC).", "r²SCAN+rVV10 force constants by finite differences in the DFT code, 7 runs (239 to 249 atoms): 252 to 9,842 s each on 16 vCPUs (AMD EPYC, Intel Xeon).", "r²SCAN+rVV10 force constants by finite differences in the DFT code, 2 runs (2 to 10 atoms): 25 to 251 s each on 8 vCPUs (AMD EPYC, Intel Xeon).", "ωB97M-V single point, with a search for lower electronic states (239 atoms): 5,429 s on 32 vCPUs (AMD EPYC)."]}